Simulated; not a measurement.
{"formula": "ScHf2Zn6", "space_group": "P6/mmm", "property": "electric field gradients and quadrupole couplings", "method": {"name": "r²SCAN", "program": "dft", "known_error": "In our tests on 74 crystals, 83 quadrupole couplings of various elements lay typically 10% from the measured ones, and within 25% four times in five, though small ones can be far off."}, "notes": ["The gradients are for atoms at rest. Vzz is the tensor's principal value of largest size. A coupling is the size of eQVzz/h, for the isotope's tabulated quadrupole moment Q (Stone, IAEA, INDC(NDS)-0833, 2021).", "Spin–orbit coupling is left out, which can move the gradients at and beside Hf. In our tests it moved some heavy elements' by next to nothing, and Bi's in Bi₂Se₃ by over half."], "caution": "Some of these results are doubtful; see the notes after them.", "structure": {"cell": {"a": 7.416, "c": 3.146}, "sites": [["Sc", "1a", 0, 0, 0], ["Hf", "2c", "1/3", "2/3", 0], ["Zn", "6k", 0.3343, 0, 0.5]], "relaxed_in": "r²SCAN", "starting_structure": "a calculated one from the Alexandria database"}, "values": {"sites": {"Sc": {"Vzz_1e21_V_per_m2": -2.84, "asymmetry": 0.0, "Vzz_axis": "along c (towards a neighbouring Sc)", "isotope": "45Sc", "quadrupole_coupling_size_MHz": 15.1, "highest_NQR_line_MHz": 3.24}, "Hf": {"Vzz_1e21_V_per_m2": -28.9, "asymmetry": 0.0, "isotope": "177Hf", "quadrupole_coupling_size_MHz": 2356, "highest_NQR_line_MHz": 505}, "Zn": {"Vzz_1e21_V_per_m2": 5.82, "asymmetry": 0.34, "isotope": "67Zn", "quadrupole_coupling_size_MHz": 17.2, "highest_NQR_line_MHz": 5.03}}}, "ground_state": {"method": "r²SCAN", "program": "dft", "energy_above_hull_meV_per_atom": 7, "magnetic_order": "none"}, "notes_on_the_results": {"notes": ["At Hf and Zn, a coarser mesh of k-points may change the gradient by up to a quarter, or by 0.04 × 10²¹ V/m² where it is small."]}, "run_times": {"this_property": ["r²SCAN single point with electric field gradients (9 atoms, 3,146 k-points): 15 s on 16 vCPUs (AMD EPYC).", "r²SCAN single point with electric field gradients (9 atoms, 1,620 k-points): 32 s on 4 vCPUs (AMD EPYC).", "Together these used 6.1 vCPU-minutes."]}}